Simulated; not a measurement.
{"formula": "TaSe2", "space_group": "R3m", "property": "phonon spectrum", "method": {"name": "harmonic phonons by finite displacements in r²SCAN+rVV10", "program": "The DFT code for the forces and phonopy 4.13 for the interpolation, with our own scripts for the force constants and sums", "known_error": "In our tests on crystals that r²SCAN makes magnetic metals, the highest optical frequency at Γ, without any longitudinal shift, was typically 4% from the measured one and at worst 19% (12 crystals), but it gave a stable ferromagnet (hcp Co) a large imaginary mode in two programs."}, "notes": ["The force constants are from frozen waves at 6 distinct wavevectors, on a superlattice that is at least 6 Å across. One 10.5 Å across wasn't run, since it might have passed our limits on one calculation's memory, time or number of runs. The softest waves were calculated again with more k-points.", "Its magnetic state has less symmetry than its space group, as has any distortion that comes with it, which can split modes, and where it makes two kinds of one named point, the softer is listed.", "The electrons are smeared by 0.15 eV, which weakens any anomaly that comes from the Fermi surface.", "The sums over the modes are given whether or not the crystal survives to each temperature, and leave out anharmonicity, thermal expansion, the electrons' part and the spins' part.", "The k-points can move a metal's low modes far: in our tests a denser mesh raised one by half in one metal, and made a large imaginary one real in another.", "The spectrum is that of this magnetic state, and weak moments that the real metal lacks could hide an instability.", "An instability that the Fermi surface causes between the calculated wavevectors could be missed, as could a weak one to a uniform strain.", "The Debye temperature is that of a Debye spectrum with the same mean frequency, and can lie far from the usual one, which rests on the sound waves.", "The dispersion's lines are in the reciprocal axes of the conventional cell, and run from Γ up to the wave that doubles the primitive cell. A point with * is interpolated, which is least sure for the lowest branches, and can make a real mode imaginary. On a superlattice under 10 Å across, a low mode with * can be off by half or more, as one was in our test of HfVGe. The moments make some equivalent directions unlike. Each line is only one of those, and its indices don't say which.", "Wavevectors q are in the reciprocal axes of the conventional cell.", "The values leave out spin–orbit coupling."], "caution": "Some of these results are doubtful; see the notes after them.", "values": {"has_imaginary_modes": false, "highest_frequency_cm-1": 272, "optical_frequencies_at_gamma_cm-1": [22, 22, 40, 141, 141, 150, 151, 158, 159, 209, 209, 226, 234, 261, 272], "frequencies_at_zone_boundary_cm-1": {"q = (0, 0, 3/2)": [15, 15, 16, 16, 27, 29, 141, 141, 150, 151, 158, 159, 208, 208, 228, 233, 263, 271], "q = (0, 1/2, 1)": [87, 92, 95, 95, 97, 100, 161, 169, 171, 187, 189, 199, 204, 206, 217, 219, 234, 239], "q = (1/2, 0, 1/2)": [88, 92, 94, 95, 97, 100, 161, 169, 170, 187, 189, 198, 205, 206, 217, 219, 234, 239]}, "dispersion_cm-1": {"(ζ, 0, 0)": {"ζ = 0": [0, 0, 0, 22, 22, 40, 141, 141, 150, 151, 158, 159, 209, 209, 226, 234, 261, 272], "ζ = 3/8*": [78, 85, 86, 87, 99, 104, 158, 165, 170, 185, 188, 190, 199, 211, 216, 223, 235, 240], "ζ = 3/4*": [54, 64, 65, 71, 95, 96, 152, 156, 162, 166, 173, 192, 195, 198, 226, 238, 240, 247], "ζ = 9/8*": [35, 38, 39, 40, 59, 61, 146, 150, 151, 152, 162, 171, 201, 206, 228, 236, 256, 264], "ζ = 3/2": [87, 92, 95, 95, 97, 100, 161, 169, 171, 187, 189, 199, 204, 206, 217, 219, 234, 239]}, "(ζ, ζ, 0)": {"ζ = 0": [0, 0, 0, 22, 22, 40, 141, 141, 150, 151, 158, 159, 209, 209, 226, 234, 261, 272], "ζ = 1/6*": [64, 68, 80, 85, 95, 98, 155, 161, 166, 176, 177, 192, 193, 198, 226, 233, 240, 241], "ζ = 1/4*": [86, 91, 97, 99, 100, 107, 172, 175, 178, 183, 187, 193, 201, 205, 216, 219, 223, 240], "ζ = 1/3*": [89, 93, 98, 99, 100, 114, 179, 182, 184, 186, 189, 196, 202, 205, 212, 216, 220, 240], "ζ = 1/2": [87, 92, 95, 95, 97, 100, 161, 169, 171, 187, 189, 199, 204, 206, 217, 219, 234, 239]}, "(0, 0, ζ)": {"ζ = 0": [0, 0, 0, 22, 22, 40, 141, 141, 150, 151, 158, 159, 209, 209, 226, 234, 261, 272], "ζ = 3/8*": [4, 4, 8, 22, 22, 39, 141, 141, 150, 151, 159, 159, 209, 209, 227, 234, 261, 272], "ζ = 3/4*": [8, 8, 15, 20, 21, 37, 141, 141, 151, 151, 159, 159, 209, 209, 227, 234, 262, 271], "ζ = 9/8*": [12, 12, 18, 18, 22, 33, 141, 141, 151, 151, 159, 159, 209, 209, 228, 233, 263, 271], "ζ = 3/2": [15, 15, 16, 16, 27, 29, 141, 141, 150, 151, 158, 159, 208, 208, 228, 233, 263, 271]}}, "density_of_states": {"bin_width_cm-1": 20, "percent_of_modes": [0, 2, 4, 6, 19, 3, 0, 6, 14, 16, 13, 13, 4, 1]}, "mean_frequency_cm-1": 159, "mean_frequency_by_element_cm-1": {"Ta": 123, "Se": 177}, "debye_temperature_of_the_mean_frequency_K": 305, "widest_gap_cm-1": 27, "branch_groups": [{"branches": 6, "range_cm-1": [0, 114], "kinetic_energy_percent": {"Ta": 69, "Se": 31}}, {"branches": 12, "range_cm-1": [141, 272], "kinetic_energy_percent": {"Se": 85, "Ta": 15}}], "zero_point_energy_meV_per_atom": 29.6, "vibrational_free_energy_meV_per_atom": {"50 K": 29, "100 K": 25, "200 K": 5, "298 K": -26, "600 K": -164, "1000 K": -406}, "vibrational_entropy_J_per_K_mol_atoms": {"50 K": 3.8, "100 K": 12.0, "200 K": 25.6, "298 K": 34.7, "600 K": 51.6, "1000 K": 64.3}, "isochoric_heat_capacity_J_per_K_mol_atoms": {"50 K": 7.4, "100 K": 16.2, "200 K": 22.1, "298 K": 23.6, "600 K": 24.6, "1000 K": 24.8}, "isochoric_specific_heat_at_298_K_J_per_g_K": 0.209, "mean_on_site_force_constant_N_per_m": {"Ta": 205, "Se": 158}, "rms_displacement_along_one_axis_at_298_K_Å": {"Ta": 0.08, "Se": 0.081}, "rms_displacement_along_one_axis_at_0_K_Å": {"Ta": 0.032, "Se": 0.038}, "rms_displacement_by_axis_at_298_K_Å": {"Ta": {"c": 0.089, "perpendicular to c": 0.076}, "Se": {"c": 0.085, "perpendicular to c": 0.079}}}, "measured": ["Measured on TaSe2 (1T, commensurate CDW (star-of-David), triclinic AC stacking, P-1): Debye temperature 206 K (single crystal, calorimetric, specific heat)."], "structure": {"cell": {"a": 3.469, "c": 38.142}, "sites": [["Ta", "3a", 0, 0, 0], ["Ta", "3a", 0, 0, 0.1662], ["Se", "3a", 0, 0, 0.2903], ["Se", "3a", 0, 0, 0.4561], ["Se", "3a", 0, 0, 0.543], ["Se", "3a", 0, 0, 0.7097]], "relaxed_in": "r²SCAN+rVV10", "starting_structure": "a calculated one from the Materials Project"}, "ground_state": {"method": "r²SCAN+rVV10", "program": "dft", "energy_above_hull_meV_per_atom": 9, "magnetic_order": "ferromagnetic", "kind_of_order_is_decided_in_this_method": false}, "notes_on_the_results": {"notes": ["The zone's boundary is listed only where a wave doubles the cell. The softest mode there has 54% of its kinetic energy on Ta and 46% on Se, and moves the atoms mostly perpendicular to c.", "The displacements are rough, since they rest on long waves that slide layers, chains or molecules past one another.", "The forces are those of its calculated ferromagnetic order at 0 K.", "The remaining notes are on the crystal's structure and ground state.", "The crystal lies 9 meV per atom above another structure of this formula, a measured one (COD 2310532) in space group P6_3/mmc.", "The magnetic order is undecided, since a rougher run with opposed spins, which are slight within the atomic spheres, ended near or below parallel spins and wasn't followed up. DFT often gives a metal weak moments that the real one lacks, so this one's may not be real.", "The ground state leaves out spin–orbit coupling, which is strong on Ta, and can change or remove the moments, and with them the order and any gap."]}, "run_times": {"this_property": ["r²SCAN+rVV10 single point, 110 runs (spin-polarised): from 38 s (6 atoms, 768 k-points) to 3.3 min (12 atoms, 768 k-points) on 16 vCPUs (AMD EPYC), summing to 3.5 h.", "phonopy, phonon spectrum and thermal properties from given force constants (6 atoms): 2 s on 4 vCPUs (Intel Xeon).", "phonopy, phonon density of states from given force constants (6 atoms): 1 s on 4 vCPUs (Intel Xeon).", "phonopy, phonon dispersion from given force constants (6 atoms): 2 s on 4 vCPUs (Intel Xeon).", "Together these used 56 vCPU-hours."]}}